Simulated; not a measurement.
{"series": "Ru in place of Si at the grain boundaries of CoSi2 (fluorite)", "what_changes": "the boundary", "about": "These values are gathered from the members' own records, and the series may have further members that aren't given here. A pair of members is compared in the methods that have both. The methods disagree on it if two put it in opposite orders, each by more than any stated margin, and it's otherwise too close to tell if one is within that margin. Signs are counted likewise. A percentage is null where the mean size is within the margin. Agreement between methods doesn't show that they're right.", "quantities": [{"quantity": "segregation energy, in eV: the guest's lowest form at the boundary less its lowest in the bulk, so negative where it's bound", "methods_and_checks": ["r²SCAN relaxations, from a learned potential's search, with the other methods as single points on those structures, scaled to their own lattices. They're at 0 K, with one guest in a small periodic cell. A guest is kept to its named sort of site, in the bulk too, though it may prefer another. In our tests on 6 cases in conducting compounds, twice the area moved the lowest segregation energy by 0.03 eV on average (3% of the mean size, and at most 0.05 eV), and the change in the work of separation by 0.02 eV on average (2% of the mean size, and at most 0.03 eV). Harder searches on other potentials found a form over 0.05 eV lower, in the bulk or at the boundary, in 1 of 20 random cases, and on the faces in 1 of 20. The wider cells were of NiAl, RuAl and TiN, the searches were in those, ZrN and TaN, and neither had a silicide or an antisite. Too few measurements could be compared to pass or fail our segregation energies in conducting compounds. Against the only one, a loosely measured free energy in NiAl, r²SCAN bound the guest too strongly, by 438% of the measured size."], "members": [{"member": "Σ9 (221)[1-10] symmetric tilt boundary", "r²SCAN": -1.21, "PBEsol": -1.41, "RPBE": -1.26}, {"member": "Σ11 (113)[1-10] symmetric tilt boundary", "r²SCAN": -1.0, "PBEsol": -1.18, "RPBE": -1.0}, {"member": "Σ5 (310)[001] symmetric tilt boundary", "r²SCAN": -1.29, "PBEsol": -1.19, "RPBE": -1.2}], "agreement": {"margin": 0.05, "all methods": {"on_each_member's_sign": {"agree": 3, "disagree": 0}, "on_each_pair's_order": {"agree": 1, "disagree": 1, "too_close_to_tell": 1}}, "PBEsol against r²SCAN": {"on_each_member's_sign": {"agree": 3, "disagree": 0}, "on_each_pair's_order": {"agree": 1, "disagree": 1, "too_close_to_tell": 1}, "mean_difference": -0.0933, "mean_absolute_difference_as_percent_of_the_mean_size": 13.7, "mean_absolute_difference_in_changes_between_members_as_percent_of_their_mean_size": 103.4}, "RPBE against r²SCAN": {"on_each_member's_sign": {"agree": 3, "disagree": 0}, "on_each_pair's_order": {"agree": 2, "disagree": 1}, "mean_difference": 0.0133, "mean_absolute_difference_as_percent_of_the_mean_size": 4.0, "mean_absolute_difference_in_changes_between_members_as_percent_of_their_mean_size": 48.3}}}, {"quantity": "change in the ideal work of separation, in eV for each guest, when the boundary is parted into two free faces, with the guest in its lowest form on or just under either face", "methods_and_checks": ["r²SCAN relaxations, from a learned potential's search, with the other methods as single points on those structures, scaled to their own lattices. They're at 0 K, with one guest in a small periodic cell. A guest is kept to its named sort of site, in the bulk too, though it may prefer another. In our tests on 6 cases in conducting compounds, twice the area moved the lowest segregation energy by 0.03 eV on average (3% of the mean size, and at most 0.05 eV), and the change in the work of separation by 0.02 eV on average (2% of the mean size, and at most 0.03 eV). Harder searches on other potentials found a form over 0.05 eV lower, in the bulk or at the boundary, in 1 of 20 random cases, and on the faces in 1 of 20. The wider cells were of NiAl, RuAl and TiN, the searches were in those, ZrN and TaN, and neither had a silicide or an antisite. Too few measurements could be compared to pass or fail our changes to cohesion in conducting compounds. r²SCAN had the right sign for 0 of 2 guests that mechanical tests find to strengthen NiAl's boundaries, or for 2 of 2 with the guest left where the cut finds it. No other compound was checked."], "members": [{"member": "Σ9 (221)[1-10] symmetric tilt boundary", "r²SCAN": 0.29, "PBEsol": 0.53, "RPBE": 0.36}, {"member": "Σ11 (113)[1-10] symmetric tilt boundary", "note": "In r²SCAN, on the faces, the cell without the guest is magnetic, which may be an artefact. So its faces are metastable, and the value of a guest that disturbs them is unsure by up to about 0.6 eV.", "r²SCAN": -0.49, "PBEsol": -0.4, "RPBE": -0.4}, {"member": "Σ5 (310)[001] symmetric tilt boundary", "note": "In r²SCAN and RPBE, on the faces, the cell without the guest is magnetic, which may be an artefact. So its faces are metastable, and the value of a guest that disturbs them is unsure by up to about 0.6 eV. "}]}]}